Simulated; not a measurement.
{"formula": "Ba5MgGa2", "space_group": "I4/mcm", "property": "magnetic moments under pressure", "method": {"name": "r²SCAN, from cells of slightly less and more volume with the shape and atoms relaxed, at 0 K", "program": "dft", "known_error": "In our tests of r²SCAN on three strongly magnetic metals, the net moment's fall with pressure was within 12% of the measured one in two of them, but three times too small in YFe₂, and in 29 crystals whose d ln m/d ln V was 1 or more, another meta-GGA found no magnetic order in half, and typically differed by a factor of two in the rest."}, "caution": "Some of these results are doubtful; see the notes after them.", "values": {"log_moment_slope_with_log_volume": 0.33, "hydrostatic_bulk_modulus_GPa": 16.0}, "structure": {"cell": {"a": 8.886, "c": 18.028}, "sites": [["Ba", "4c", 0, 0, 0], ["Ba", "16l", 0.1766, 0.6766, 0.1351], ["Mg", "4a", 0, 0, 0.25], ["Ga", "8h", 0.3991, 0.8991, 0]], "relaxed_in": "r²SCAN", "starting_structure": "a calculated one from the Alexandria database"}, "ground_state": {"method": "r²SCAN", "program": "dft", "energy_above_hull_meV_per_atom": 20, "magnetic_order": "ferromagnetic", "kind_of_order_is_decided_in_this_method": false}, "notes_on_the_results": {"notes": ["With 2% less and more volume (steps of 0.02 in ln V), and the shape and atoms relaxed, in the same magnetic order, the pressure changes by +0.33 and −0.31 GPa, which is a bulk modulus of 16.0 GPa. Each 1% of volume changes a by 0.34% and c by 0.33%.", "The integral of the spin density's size, which is 0.30 μB per atom, changes by −0.56% when squeezed and by +0.75% when stretched, so d ln m/d ln V is 0.33. The net moment changes by −0.038 and +0.030 μB per formula unit.", "Its elastic constants didn't settle whether the structure is mechanically stable, and these results are for it with its symmetry kept.", "The remaining notes are on the crystal's structure and ground state.", "The magnetic order is undecided, since the runs disagree on how the lowest states rank. DFT often gives a metal weak moments that the real one lacks, so this one's may not be real.", "In its magnetic order, a distortion strains the crystal by up to 0.3% and shifts atoms by up to 0.03 Å, which is averaged out in the structure that is given."]}, "run_times": {"this_property": ["r²SCAN relaxation in a fixed cell, 9 runs (32 atoms, 80 k-points, spin-polarised): from 8.6 min (1 step) to 52 min (7 steps) on 16 vCPUs, summing to 3.6 h."]}}